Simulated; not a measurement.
{"fragment": "COOH", "formula": "CHO2", "face": "ε-TaN(10-11)", "about": "Part of a network of reactions for the thermal atomic layer deposition of TaN on itself. The slab was cut from the crystal at rev-vdW-DF2's lattice (a = 5.210, c = 2.913 Å), and is 9.2 Å thick, with its lowest 58% of atoms held and N outermost. In rev-vdW-DF2 it had the lowest surface energy of 12 endings with the film's own formula, of 4 low-index faces that aren't polar, each in its smallest cell. In rev-vdW-DF2's tests of this slab with Cl, CO and an adatom, a finer k-mesh than the energies' moved an energy of adsorption by up to 0.02 eV (0.7%), a wider cell (where the site was the same) by 0.006 eV (0.3%), and more held layers by 0.03 eV (1.1%), where the percentages are of those energies' mean size. Vibrations are taken on a rigid slab, so by the reduced mass the stretch of a bond to one of its N, other than H's, can be a quarter or more too low. The film is taken to be this form of the crystal, though it may grow in another, or be amorphous.", "method": "Plane-wave PAW DFT. rev-vdW-DF2 made the structures and vibrations, from starts that learned potentials proposed, and r²SCAN+rVV10, optB88-vdW and RPBE are single points on those structures. optB88-vdW is close kin to rev-vdW-DF2, so their agreement shows little, and RPBE has no dispersion, so it binds large fragments too weakly. A star marks what is adsorbed. Each fragment is alone in its cell on a clean face, where a film that grows is crowded and rough. Energies are electronic, with no zero-point energy unless they say so. The slab is Ta48N48, with its lowest 56 atoms held, in a cell of 1.12 nm² by 25 Å, with a dipole correction. Its k-mesh is 2×2 shifted for structures and 3×3 shifted for energies, which are extrapolated from a Gaussian smearing of 0.2 eV. Each energy had a search for lower electronic states. rev-vdW-DF2's also tested for a magnet, and the other methods have spin only where it found one. Free molecules and solids were relaxed in rev-vdW-DF2 too, in cells and meshes of their own, and each method has one cutoff for them and the slab. Atoms count as bonded within 1.22 times the sum of their covalent radii plus 0.1 Å, and hollows of different stacking aren't told apart. Wavenumbers are with the slab held still, so by the reduced mass the stretch of a bond to one of its atoms is too low, by up to about half where that atom is much the lighter.", "search": "The learned potential PET-MAD relaxed 112 starts, which were made by docking it at random sites. It then tried 64 changes to the lowest. Another learned potential relaxed 144 more starts. DFT relaxed 5 of the proposed structures.", "known_errors": ["Against 9 binding energies of H, O and small molecules on Ru, Rh and Ir, derived from measurements, the mean absolute error was 0.33 eV (29% of the mean size) in rev-vdW-DF2, 0.49 (43%) in r²SCAN+rVV10, 0.33 (29%) in optB88-vdW and 0.29 (25%) in RPBE. In rev-vdW-DF2, all of them were too strong. RPBE's error is mostly that of NH₃ and two alkanes, which it binds too weakly or not at all. In rev-vdW-DF2, 7 differences between them of over 0.2 eV (0.61 on average) were 25% off, and 100% had the right sign. So rev-vdW-DF2 missed our pass mark (0.2 eV and 25%, with differences under 50% off and 85% right in sign). Trends between faces are barely tested. No measured case had a halogen, a precursor or a large ligand, or was on Mo or a compound.", "A random 75 early fragments were searched again, about three times as hard and from another seed. In rev-vdW-DF2 that found a state over 0.1 eV lower (3% of a mean formation energy) in 6 of them, by at most 0.8 eV. The larger ones among them had had about 50 to 65 starts on PET-MAD, where later ones have 112."], "first_starts_that_became_something_else_on_PET-MAD": {"CO* + OH*": 29, "COH* + O*": 2}, "formation_energy_eV": {"reaction": "2 H2O(g) + CH4(g) → COOH* + 3.5 H2(g)", "rev-vdW-DF2": -0.4, "r²SCAN+rVV10": -0.42, "optB88-vdW": -0.51, "RPBE": 0.63, "range": "1.14 eV, 233% of their mean size (0.11 eV without RPBE)", "signs": "differ, but only by RPBE's"}, "in_rev-vdW-DF2": {"bonded": "O to 2 Ta; C to 3 Ta", "bonds_to_the_slab_Å": {"O1–Ta(s)": [2.11, 2.27], "C2–Ta(s)": [2.22, 2.47, 2.67]}, "own_bonds_Å": {"O1–C2": 1.37, "C2–O3": 1.35, "O3–H4": 0.99}, "bader_charge_e": -1.13, "bader_charges_e": {"O1": -1.13, "C2": 0.51, "O3": -1.09, "H4": 0.58}, "work_function_eV": {"clean": 4.28, "with_it": 4.47}, "d_band_centre_of_the_bonded_atoms_when_clean_eV": 0.94, "largest_move_of_a_slab_atom_Å": 0.12, "wavenumbers_cm-1": "110 200 285 323 408 532 641 719 990 1161 1316 3343", "poses_and_their_eV_above_it_on_the_structures_mesh": [["O to 2 Ta; C to 3 Ta", 0.0], ["O to 2 Ta; C to 3 Ta; O to 1 Ta", 0.09], ["O to 2 Ta; C to 3 Ta", 0.23]], "structure_Å": "O1 0.00 0.00 0.75; C2 1.08 -0.83 0.63; O3 1.46 -1.30 1.84; H4 2.20 -1.93 1.65; Ta(s) -1.16 -1.21 -0.78; Ta(s) 1.00 1.35 -0.53; Ta(s) 2.25 -1.25 -1.21"}, "run_times": ["a search for a fragment's poses with the learned potential PET-MAD (100 atoms): 656 s on 16 vCPUs (AMD EPYC).", "relaxations with a learned potential, and not DFT (100 atoms): 28 s on one shared H100.", "rev-vdW-DF2 relaxation of a slab, 6 runs (96 to 100 atoms): 72 to 308 s each on 16 vCPUs (AMD EPYC, Intel Xeon).", "rev-vdW-DF2 single point on a slab, with a search for lower electronic states, 4 runs (96 to 100 atoms): 51 to 1,087 s each on 16 vCPUs (AMD EPYC, Intel Xeon).", "r²SCAN+rVV10 single point on a slab, with a search for lower electronic states, 2 runs (96 to 100 atoms): 340 to 514 s each on 16 vCPUs (AMD EPYC, Intel Xeon).", "optB88-vdW single point on a slab, with a search for lower electronic states, 2 runs (96 to 100 atoms): 78 to 310 s each on 16 vCPUs (AMD EPYC, Intel Xeon).", "RPBE single point on a slab, with a search for lower electronic states, 2 runs (96 to 100 atoms): 69 to 153 s each on 16 vCPUs (AMD EPYC, Intel Xeon).", "rev-vdW-DF2 force constants of an adsorbate by finite differences in the DFT code (100 atoms): 813 s on 16 vCPUs (AMD EPYC)."]}